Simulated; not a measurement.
{"formula": "W10O29", "space_group": "P2/m", "property": "relaxed structure and ground state", "method": {"name": "optB88-vdW", "program": "VASP 6.6.1", "in_general": "The crystal is relaxed with density functional theory in VASP, a plane-wave PAW code, using optB88-vdW, a nonlocal van der Waals functional, with spin. DFT starts from a learned potential's guess (PET-MAD or PET-OMat) where that lies near the starting structure, and from the starting structure too where the guess goes far. A few collinear magnetic orders are tried wherever a moment survives, and the relaxation keeps the starting symmetry unless such an order lowers it. All this is at 0 K, for perfectly ordered crystals, without zero-point energy, spin–orbit coupling or a Hubbard U. VASP gives the energies, forces and stresses, and our own optimiser moves the atoms and the cell, with the stress corrected for the finite cutoff."}, "values": {"volume_Å3_per_atom": 14.06, "density_g_per_cm3": 6.97, "formation_energy_eV_per_atom": -2.377, "band_gap_eV": 0.0, "magnetic_order": "none"}, "structure": {"cell": {"a": 12.139, "b": 3.805, "c": 23.821, "beta": 94.42}, "sites": [["W", "2m", 0.017, 0, 0.8233], ["W", "2m", 0.1135, 0, 0.3295], ["W", "2m", 0.1444, 0, 0.9737], ["W", "2m", 0.1764, 0, 0.6191], ["W", "2m", 0.2338, 0, 0.4858], ["W", "2m", 0.2719, 0, 0.1237], ["W", "2m", 0.308, 0, 0.7729], ["W", "2m", 0.3998, 0, 0.2759], ["W", "2m", 0.436, 0, 0.925], ["W", "2m", 0.4743, 0, 0.568], ["O", "1a", 0, 0, 0], ["O", "1d", 0.5, 0, 0], ["O", "2m", 0.0352, 0, 0.6391], ["O", "2m", 0.0518, 0, 0.2587], ["O", "2m", 0.083, 0, 0.8955], ["O", "2m", 0.1224, 0, 0.532], ["O", "2m", 0.1259, 0, 0.1533], ["O", "2m", 0.1616, 0, 0.7906], ["O", "2m", 0.1703, 0, 0.416], ["O", "2m", 0.2092, 0, 0.0506], ["O", "2m", 0.2517, 0, 0.6867], ["O", "2m", 0.2594, 0, 0.3126], ["O", "2m", 0.2913, 0, 0.9487], ["O", "2m", 0.3191, 0, 0.574], ["O", "2m", 0.3336, 0, 0.2062], ["O", "2m", 0.3692, 0, 0.8449], ["O", "2m", 0.4009, 0, 0.4792], ["O", "2m", 0.418, 0, 0.1031], ["O", "2m", 0.4555, 0, 0.7432], ["O", "2m", 0.4677, 0, 0.3619], ["O", "2n", 0.0179, 0.5, 0.8181], ["O", "2n", 0.1133, 0.5, 0.3377], ["O", "2n", 0.1446, 0.5, 0.9732], ["O", "2n", 0.179, 0.5, 0.611], ["O", "2n", 0.2516, 0.5, 0.4886], ["O", "2n", 0.2717, 0.5, 0.1281], ["O", "2n", 0.308, 0.5, 0.7661], ["O", "2n", 0.4013, 0.5, 0.2843], ["O", "2n", 0.4366, 0.5, 0.9224], ["O", "2n", 0.4727, 0.5, 0.5621]], "relaxed_in": "optB88-vdW", "starting_structure": "a measured one from the Crystallography Open Database", "before_relaxation": {"space_group": "P2/m", "cell": {"a": 12.1, "b": 3.78, "c": 23.4, "beta": 95}, "sites": [["W", "2m", 0.019, 0, 0.822], ["W", "2m", 0.11, 0, 0.331], ["W", "2m", 0.147, 0, 0.974], ["W", "2m", 0.178, 0, 0.618], ["W", "2m", 0.24, 0, 0.483], ["W", "2m", 0.273, 0, 0.128], ["W", "2m", 0.308, 0, 0.771], ["W", "2m", 0.403, 0, 0.28], ["W", "2m", 0.437, 0, 0.923], ["W", "2m", 0.47, 0, 0.568], ["O", "1a", 0, 0, 0], ["O", "1d", 0.5, 0, 0], ["O", "2m", 0.034, 0, 0.643], ["O", "2m", 0.046, 0, 0.255], ["O", "2m", 0.083, 0, 0.898], ["O", "2m", 0.105, 0, 0.525], ["O", "2m", 0.127, 0, 0.153], ["O", "2m", 0.163, 0, 0.796], ["O", "2m", 0.175, 0, 0.407], ["O", "2m", 0.21, 0, 0.051], ["O", "2m", 0.243, 0, 0.694], ["O", "2m", 0.257, 0, 0.306], ["O", "2m", 0.292, 0, 0.948], ["O", "2m", 0.313, 0, 0.578], ["O", "2m", 0.338, 0, 0.204], ["O", "2m", 0.372, 0, 0.847], ["O", "2m", 0.4, 0, 0.474], ["O", "2m", 0.418, 0, 0.103], ["O", "2m", 0.452, 0, 0.745], ["O", "2m", 0.467, 0, 0.356], ["O", "2n", 0.019, 0.5, 0.822], ["O", "2n", 0.11, 0.5, 0.331], ["O", "2n", 0.147, 0.5, 0.974], ["O", "2n", 0.178, 0.5, 0.618], ["O", "2n", 0.24, 0.5, 0.483], ["O", "2n", 0.273, 0.5, 0.128], ["O", "2n", 0.308, 0.5, 0.771], ["O", "2n", 0.403, 0.5, 0.28], ["O", "2n", 0.437, 0.5, 0.923], ["O", "2n", 0.47, 0.5, 0.568]]}}, "measured": ["Measured at an unlisted temperature: a = 12.100 Å, b = 3.780 Å, c = 23.400 Å and β = 95.00° (Arkiv foer Kemi 1, 513, 1949; COD 1538317). The relaxed volume is 2.9% larger. In the measured cell, the relaxed fractional coordinates put every atom within 0.26 Å of its measured place. One W atom's nearest neighbours in the measured crystal include O at 1.88 Å, and in the relaxed one those two lie 2.15 Å apart."], "notes_on_the_results": {"notes": ["Relaxed W₁₀O₂₉: space group P2/m, 78 atoms in the primitive cell, 14.06 Å³ per atom, 6.97 g/cm³", "Neighbours: W1, W2, W3, W4, W6, W7, W8 and W9 have 6 O at 1.79 to 2.15 Å [WO₆ octahedron, uneven bonds, angles 73 to 101°]. W5 has 6 O at 1.78 to 2.27 Å [WO₆ octahedron, uneven bonds, angles 72 to 107°]. W10 has 6 O (5 at 1.76 to 1.95 and 1 at 2.23 Å) [WO₆ octahedron, uneven bonds, angles 74 to 106°]. O1, O2, O3, O5, O7, O8, O10, O12, O13, O16, O18, O19, O21, O22, O23, O24, O25, O26, O27, O28, O29 and O30 have 2 W at 1.81 to 2.01 Å (166 to 180° apart). O4, O9, O11, O15 and O20 have 2 W (1 at 1.76 to 1.79 and 1 at 2.05 to 2.15 Å) (168 to 179° apart). O6 has 2 W at 1.81 and 2.13 Å (114° apart). O14 and O17 have 3 W at 1.90 to 2.27 Å. The shortest W–W distance is 3.30 Å.", "DFT ends in this structure both from the starting structure and from a learned potential's guess.", "Formation energy: −2.377 eV per atom, from bcc W (space group Im-3m) and O₂ molecules.", "Magnetism: no moments. No lower state came from starting with parallel or opposed spins. A doubled cell would be over our limit of 80 atoms, and so spins that are one cell apart couldn't be opposed, as in W–W pairs at 3.80 Å. Moments that survive only when those are opposed would have been missed.", "Band gap (optB88-vdW): none, so it is a metal. Its Fermi level lies about 0.6 eV above a gap of about 0.8 eV, with 4 electrons between them for every 78 atoms. The density of states at the Fermi level, averaged over about 0.1 eV, is 0.11 per eV per atom."]}, "run_times": {"this_calculation": ["The learned potential PET-MAD, first guess at the structure, which DFT may not use (78 atoms): 38 s on 4 vCPUs (AMD EPYC).", "VASP, optB88-vdW single point, 11 runs (78 atoms): from 22 min (21 k-points, light settings) to 67 min (21 k-points, spin-polarised, light settings) on 32 vCPUs, summing to 6.1 h.", "The learned potential PET-OMat, finite-difference Hessian to precondition DFT's relaxation, 3 runs (78 atoms): 35 to 43 s each on 4 vCPUs (Intel Xeon), summing to 2.0 min.", "VASP, optB88-vdW relaxation, 3 runs (78 atoms): from 3.1 h (10 k-points, 15 steps) to 6.4 h (20 k-points, 15 steps) on 32 vCPUs, summing to 13 h.", "VASP, optB88-vdW single point with band energies (78 atoms, 48 k-points, bands at 55 k-points): 1.8 h on 32 vCPUs (Intel Xeon).", "Together these used 684 vCPU-hours."]}}